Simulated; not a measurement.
{"formula": "Hf4N3", "space_group": "R3m", "property": "magnetic moments under pressure", "method": {"name": "r²SCAN, from cells of slightly less and more volume with the shape and atoms relaxed, at 0 K", "program": "dft", "known_error": "In our tests of r²SCAN on three strongly magnetic metals, the net moment's fall with pressure was within 12% of the measured one in two of them, but three times too small in YFe₂, and in 29 crystals whose d ln m/d ln V was 1 or more, another meta-GGA found no magnetic order in half, and typically differed by a factor of two in the rest."}, "notes": ["The values leave out spin–orbit coupling."], "caution": "Some of these results are doubtful; see the notes after them.", "values": {"log_moment_slope_with_log_volume": -0.32, "hydrostatic_bulk_modulus_GPa": 226}, "structure": {"cell": {"a": 3.183, "c": 31.679}, "sites": [["Hf", "3a", 0, 0, 0], ["Hf", "3a", 0, 0, 0.165], ["Hf", "3a", 0, 0, 0.4155], ["Hf", "3a", 0, 0, 0.5843], ["N", "3a", 0, 0, 0.2896], ["N", "3a", 0, 0, 0.7887], ["N", "3a", 0, 0, 0.8764]], "relaxed_in": "r²SCAN", "starting_structure": "a calculated one from the Materials Project"}, "ground_state": {"method": "r²SCAN", "program": "dft", "energy_above_hull_meV_per_atom": 53, "magnetic_order": "ferromagnetic"}, "notes_on_the_results": {"notes": ["With 2% less and more volume (steps of 0.02 in ln V), and the shape and atoms relaxed, in the same magnetic order, the pressure changes by +4.72 and −4.34 GPa, which is a bulk modulus of 226 GPa. Each 1% of volume changes a by 0.33% and c by 0.34%.", "The integral of the spin density's size, which is 0.11 μB per atom, changes by +0.39% when squeezed and by −0.89% when stretched, so d ln m/d ln V is −0.32. The net moment changes by +0.005 and −0.008 μB per formula unit.", "Its elastic constants didn't settle whether the structure is mechanically stable, and these results are for it with its symmetry kept.", "The remaining notes are on the crystal's structure and ground state.", "DFT often gives a metal weak moments that the real one lacks, so this one's may not be real."]}, "run_times": {"this_property": ["r²SCAN relaxation in a fixed cell, 5 runs (7 atoms, 1,024 k-points, spin-polarised): from 25 s (2 steps) to 46 s (5 steps) on 16 vCPUs (AMD EPYC), summing to 3.0 min."]}}